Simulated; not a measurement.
{"formula": "BaAu(HF2)F4", "space_group": "P-1", "property": "effective masses", "method": {"name": "r²SCAN without spin–orbit coupling or phonons, as the bare bands' conductivity masses, averaged over each edge's carriers at 300 K", "program": "The DFT code and BoltzTraP2 26.3.1"}, "notes": ["A carrier's mass is the harmonic mean over directions.", "The distance to the next band is the least at one k-point, among the states within 0.1 eV of the edge.", "Spin–orbit coupling on its heavy atoms can change the masses markedly.", "Values are capped at 50 mₑ. A heavier mass is only rough, and the interpolation's noise can make it far too light.", "Coordinates of k are in the reciprocal axes of the conventional cell.", "The remaining notes are on the crystal's structure and ground state.", "In our tests on compounds of Rh, Ir, Pd, Pt or Au with oxygen or a halogen, the gap in r²SCAN was typically 30 to 50% narrower than HSE06's, which may itself be too wide.", "With spin–orbit coupling a gap in r²SCAN is usually too narrow, so it needn't be nearer the real one than the gap without."], "caution": "Some of these results are doubtful; see the notes after them.", "values": {"electron_mass_mₑ": 4.9, "electron_masses_by_direction_mₑ": {"at 11° from [110]": 3.1, "at 10° from [101]": 3.5, "at 8° from [1−1−1]": "over 50"}, "electron_density_of_states_mass_mₑ": 8.9, "effective_density_of_conduction_states_at_300_K_per_cm3": 6.6e+20, "conduction_bottom_at": "Γ", "distance_to_the_next_conduction_band_eV": 3.11, "hole_mass_mₑ": 9.3, "hole_masses_by_direction_mₑ": {"along b": 3.3, "at 19° from [101]": "over 50", "at 4° from [10−1]": "over 50"}, "hole_density_of_states_mass_mₑ": 14, "effective_density_of_valence_states_at_300_K_per_cm3": 1.4e+21, "valence_top_at": "zone-boundary point k = (0.5, 0.5, −0.5)", "distance_to_the_next_valence_band_eV": 0.09}, "structure": {"cell": {"a": 4.615, "b": 5.029, "c": 6.28, "alpha": 97.32, "beta": 110.77, "gamma": 90.72}, "sites": [["Ba", "1a", 0, 0, 0], ["Au", "1h", 0.5, 0.5, 0.5], ["H", "1e", 0.5, 0.5, 0], ["F", "2i", 0.144, 0.581, 0.2452], ["F", "2i", 0.2619, 0.1694, 0.469], ["F", "2i", 0.4835, 0.717, 0.9643]], "relaxed_in": "r²SCAN", "starting_structure": "a calculated one from the Alexandria database"}, "ground_state": {"method": "r²SCAN", "program": "dft", "energy_above_hull_meV_per_atom": 11, "magnetic_order": "none"}, "notes_on_the_results": {"notes": ["Electrons, whose edge lies at Γ: 3.12 mₑ at 11° from [110], 3.55 at 10° from [101] and 93 at 8° from [1−1−1], with a harmonic mean of 4.89. Their density-of-states mass, with all bands and valleys, is 8.87 mₑ. At the edge's own wavevector, the next band lies 3.11 eV higher. Among the states within 0.1 eV of the edge, that vertical distance is no smaller.", "Holes, whose edge lies at the zone-boundary point k = (0.5, 0.5, −0.5): 3.33 mₑ along b, 61 at 19° from [101] and 200 at 4° from [10−1], with a harmonic mean of 9.32. Their density-of-states mass, with all bands and valleys, is 14.3 mₑ. At the edge's own wavevector, the next band lies 0.21 eV lower. Among the states within 0.1 eV of the edge, that vertical distance falls to about 0.09 eV."], "on_the_method": {"known_error": "We have no test on bands as narrow as its electrons' and holes', whose masses depend strongly on the functional, and whose real carriers often hop as small polarons."}}, "run_times": {"this_property": ["r²SCAN single point with band energies, 4 runs (9 atoms, 75 k-points): from 6 s (bands at 196 k-points) to 9 s (bands at 320 k-points) on 16 vCPUs, summing to 32 s.", "r²SCAN single point with band energies (9 atoms, 75 k-points, bands at 1 k-point): 5 s on 4 vCPUs (AMD EPYC).", "BoltzTraP2, band interpolation and Boltzmann transport (9 atoms, 4 bands, 465 irreducible k-points): 6 s on 4 vCPUs (AMD EPYC).", "Together these used 9.3 vCPU-minutes."]}}